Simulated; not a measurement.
{"formula": "Sr2PtTeO6", "space_group": "C2/m", "property": "Seebeck coefficient against doping and temperature", "of": {"carriers": "holes"}, "method": {"name": "Boltzmann equation at a constant relaxation time, on HSE06's bands with spin–orbit coupling, as our own script fitted them to its levels and r²SCAN's", "program": "The DFT code and BoltzTraP2 26.3.1", "known_error": "In our only tests with gaps over 1 eV in r²SCAN, on three oxides and TiCoSb, whose gaps reach 2.2 eV, it fell short of all 14 measured coefficients, typically by a third."}, "notes": ["BoltzTraP2 interpolated the bands from 337 k-points that symmetry leaves distinct, and misses further points near the edges by about 1 meV.", "Each mass is that of one parabolic band with as many holes and the same conductivity or Seebeck coefficient.", "While one sign of carrier conducts, the coefficient depends on how the relaxation time changes with energy, and not on its length. The second set of values has scattering in proportion to the density of states, which in doped crystals missed measurements by more, nearly always falling short, and sometimes had the wrong sign.", "Doping only moves the Fermi level in the static crystal's bands, which is crude at 10²¹ per cm³. Phonon drag and polarons are left out, and whether the crystal can be so doped or so heated isn't calculated.", "The remaining notes are on the crystal's structure and ground state.", "In our tests on compounds of Rh, Ir, Pd, Pt or Au with oxygen or a halogen, the gap in r²SCAN was typically 30 to 50% narrower than HSE06's, which may itself be too wide."], "caution": "Some of these results are doubtful; see the notes after them.", "structure": {"cell": {"a": 10.858, "b": 5.39, "c": 5.002, "beta": 108.31}, "sites": [["Sr", "4i", 0.2299, 0, 0.7189], ["Pt", "2a", 0, 0, 0], ["Te", "2d", 0, 0.5, 0.5], ["O", "4i", 0.3308, 0, 0.2327], ["O", "8j", 0.0743, 0.2481, 0.3112]], "relaxed_in": "r²SCAN", "starting_structure": "a calculated one from the Alexandria database"}, "values": {"net_doping_per_cm3": [1e+18, 1e+19, 1e+20, 1e+21], "seebeck_coefficient_microvolt_per_K": {"300 K": [699, 500, 302, 112], "600 K": [761, 562, 364, 168], "900 K": [792, 593, 395, 196]}, "seebeck_coefficient_with_scattering_by_density_of_states_microvolt_per_K": {"300 K": [681, 483, 285, 92], "600 K": [737, 539, 341, 144], "900 K": [772, 573, 375, 178]}, "seebeck_coefficient_by_axis_microvolt_per_K": {"best conducting": {"300 K": [705, 506, 309, 120], "600 K": [772, 573, 375, 180], "900 K": [801, 603, 404, 206]}, "second": {"300 K": [686, 487, 289, 91], "600 K": [729, 530, 331, 128], "900 K": [754, 555, 357, 154]}, "third": {"300 K": [688, 490, 294, 124], "600 K": [843, 645, 450, 276], "900 K": [910, 711, 514, 318]}}, "conductivity_over_relaxation_time_1e18_per_ohm_m_s": {"300 K": [0.0085, 0.085, 0.84, 7.9], "600 K": [0.0073, 0.073, 0.73, 6.8], "900 K": [0.0062, 0.062, 0.62, 5.8]}, "conductivity_over_relaxation_time_by_axis_1e18_per_ohm_m_s": {"best conducting": {"300 K": [0.017, 0.17, 1.7, 17], "600 K": [0.016, 0.16, 1.6, 15], "900 K": [0.014, 0.14, 1.4, 14]}, "second": {"300 K": [0.008, 0.08, 0.79, 6.8], "600 K": [0.0058, 0.058, 0.57, 4.8], "900 K": [0.0042, 0.041, 0.41, 3.5]}, "third": {"300 K": [0.00012, 0.0012, 0.012, 0.1], "600 K": [0.00013, 0.0013, 0.013, 0.14], "900 K": [0.00018, 0.0018, 0.018, 0.2]}}, "fermi_level_below_the_valence_band_top_eV": {"300 K": [-0.16, -0.1, -0.04, 0.05], "600 K": [-0.36, -0.24, -0.12, 0.02], "900 K": [-0.58, -0.4, -0.22, -0.02]}, "conductivity_mass_in_electron_masses": {"300 K": [3.3, 3.3, 3.3, 3.6], "600 K": [3.9, 3.9, 3.9, 4.2], "900 K": [4.5, 4.5, 4.6, 4.9]}, "seebeck_mass_in_electron_masses": {"300 K": [4.9, 4.9, 4.8, 4.1], "600 K": [4.0, 4.0, 3.9, 3.6], "900 K": [3.4, 3.4, 3.3, 3.1]}, "highest_power_factor_over_relaxation_time_1e10_W_per_m_K2_s": {"300 K": 11, "600 K": 19, "900 K": 22}, "doping_at_that_power_factor_per_cm3": {"300 K": 5e+20, "600 K": 9e+20, "900 K": 1e+21}, "seebeck_coefficient_at_that_power_factor_microvolt_per_K": {"300 K": 169, "600 K": 178, "900 K": 196}, "gap_of_these_bands_eV": 3.15}, "ground_state": {"method": "r²SCAN", "program": "dft", "energy_above_hull_meV_per_atom": 21, "magnetic_order": "none"}, "notes_on_the_results": {"notes": ["The bands are r²SCAN's, corrected by a fit to HSE06's own levels at 53 k-points. Near the edges the fit misses a point that is left out of it by about 3 meV, on average.", "The bands have a gap of 3.15 eV, against a gap of 2.00 eV in r²SCAN with spin–orbit coupling.", "Within 0.3 eV of their top, the valence bands have maxima at the zone-boundary point k = (0.5, 0.5, −0.5) (one valley). Here k is in the reciprocal axes of the conventional cell. Valleys with a barrier of under 15 meV between them count as one.", "The values without an axis are for grains of all orientations side by side. In so low a symmetry the axes are the conductivity's principal ones, which are found anew at each doping and temperature. It can conduct under 5% as well along the third as it does at best, so the coefficient there is of little use.", "The highest power factor is sought among the dopings of 10¹⁷ to 10²¹ per cm³ that give the coefficient the carriers' own sign, and leave the Fermi level within 0.5 eV of the gap. At 900 K it is still rising at one of those limits."]}, "run_times": {"this_property": ["r²SCAN+SOC single point with band energies, 6 runs (10 atoms, 72 k-points): from 7 s (bands at 12 k-points) to 23 s (bands at 118 k-points) on 16 vCPUs (AMD EPYC), summing to 82 s.", "Gaussian-process model of a hybrid's correction to the bands, 3 runs: 1 to 2 s each on 4 vCPUs (AMD EPYC), summing to 4 s.", "HSE06+SOC single point with band energies, 2 runs (10 atoms, 30 k-points, light settings): 57 s (bands at 23 k-points) and 57 s (bands at 18 k-points) on 16 vCPUs (AMD EPYC).", "BoltzTraP2, band interpolation and Boltzmann transport (10 atoms, 4 bands, 337 irreducible k-points): 8 s on 4 vCPUs (AMD EPYC).", "BoltzTraP2, band interpolation and search for valleys (10 atoms, 4 bands, 337 irreducible k-points): 6 s on 4 vCPUs (AMD EPYC).", "Together these used 53 vCPU-minutes."]}}